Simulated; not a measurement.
{"formula": "Na5H7Se4O18", "space_group": "P-1", "property": "electronic permittivity and Born charges", "method": {"name": "HSE06 perturbation theory, with the ions held, on the structure from r²SCAN", "program": "dft", "known_error": "In our tests of HSE06 on 19 crystals without moments, the electronic permittivity was typically 2% from the measured one, and at worst 35% too low, but no tested crystal was molecular or hydrogen-bonded."}, "notes": ["The indices and the reflectance, at normal incidence, hold well below the gap and above the vibrations, and the polarisability is by Clausius and Mossotti's relation. A single permittivity is a mean over directions, and the single index and the reflectance follow from the mean electronic permittivity. The principal indices are listed lowest first, and the birefringence is their spread.", "Tensors have x along a and y in the plane of a and b, and a Born tensor is that of the atom at its site's listed position, with a row for each direction of the field. An element's sites are numbered in the structure's order.", "The remaining notes are on the crystal's structure and ground state.", "The gap in r²SCAN is typically 20 to 30% too narrow, by our tests."], "caution": "Some of these results are doubtful; see the notes after them.", "values": {"electronic_permittivity": 2.37, "refractive_index": 1.54, "principal_refractive_indices": [1.514, 1.526, 1.575], "birefringence": 0.061, "reflectance_below_the_gap": 0.045, "electronic_polarisability_Å3_per_formula_unit": 29.9, "electronic_permittivity_tensor": [[2.29, 0, 0.02], [0, 2.34, 0.03], [0.02, 0.03, 2.47]], "born_charges_e": [{"site": "Na1", "mean": 1.12, "tensor": [[1.32, -0.01, 0.1], [0.02, 1.04, 0.16], [-0.01, 0.09, 1.01]]}, {"site": "Na2", "mean": 1.2, "tensor": [[1.31, -0.07, -0.07], [-0.03, 1.2, 0], [0.02, -0.02, 1.1]]}, {"site": "Na3", "mean": 1.17, "tensor": [[1.16, -0.05, -0.01], [-0.09, 1.23, -0.12], [-0.03, -0.14, 1.12]]}, {"site": "H1", "mean": 1.09, "tensor": [[0.04, 0.37, 0.16], [-0.62, 2.34, 1.04], [-0.38, 1.16, 0.89]]}, {"site": "H2", "mean": 0.6, "tensor": [[0.58, -0.02, 0.25], [-0.02, 0.41, -0.17], [0.41, -0.3, 0.8]]}, {"site": "H3", "mean": 0.56, "tensor": [[0.34, 0, 0.05], [0.04, 0.51, 0.23], [0.07, 0.29, 0.84]]}, {"site": "H4", "mean": 0.78, "tensor": [[0.38, 0, 0.02], [0.01, 0.22, -0.17], [0.01, -0.26, 1.74]]}, {"site": "Se1", "mean": 3.21, "tensor": [[3.0, 0.14, 0.08], [0.38, 3.22, 0.1], [0.09, -0.17, 3.42]]}, {"site": "Se2", "mean": 3.02, "tensor": [[2.88, -0.03, 0.07], [-0.04, 2.83, 0.22], [0.03, 0.5, 3.35]]}, {"site": "O1", "mean": -1.29, "tensor": [[-1.56, 0.31, 0.08], [0.17, -1.27, -0.06], [0.03, -0.02, -1.05]]}, {"site": "O2", "mean": -1.04, "tensor": [[-0.96, -0.01, -0.15], [-0.03, -0.92, -0.02], [-0.28, 0.07, -1.25]]}, {"site": "O3", "mean": -1.26, "tensor": [[-1.43, 0.33, -0.19], [0.35, -1.21, 0.12], [-0.17, 0.01, -1.13]]}, {"site": "O4", "mean": -1.4, "tensor": [[-0.88, -0.03, 0.01], [-0.06, -1.59, 0.42], [-0.02, 0.51, -1.72]]}, {"site": "O5", "mean": -1.4, "tensor": [[-1.02, 0.06, -0.01], [0.06, -1.0, -0.19], [0.1, -0.04, -2.17]]}, {"site": "O6", "mean": -1.32, "tensor": [[-0.8, -0.03, -0.08], [-0.04, -1.25, -0.39], [-0.07, -0.44, -1.9]]}, {"site": "O7", "mean": -1.22, "tensor": [[-1.59, -0.25, 0.14], [-0.25, -0.99, 0.05], [0.12, -0.02, -1.09]]}, {"site": "O8", "mean": -1.15, "tensor": [[-0.88, -0.02, 0.01], [-0.01, -0.95, 0.11], [0.04, 0.17, -1.61]]}, {"site": "O9", "mean": -1.58, "tensor": [[-1.21, -0.52, -0.35], [-0.15, -2.13, -0.74], [-0.17, -0.77, -1.4]]}]}, "structure": {"cell": {"a": 5.935, "b": 7.256, "c": 9.869, "alpha": 102.67, "beta": 98.87, "gamma": 100.46}, "sites": [["Na", "1a", 0, 0, 0], ["Na", "2i", 0.1325, 0.169, 0.397], ["Na", "2i", 0.3433, 0.2588, 0.8053], ["H", "1f", 0.5, 0, 0.5], ["H", "2i", -0.0482, 0.3278, 0.9175], ["H", "2i", 0.1478, 0.395, 0.0542], ["H", "2i", 0.2803, 0.5546, 0.6201], ["Se", "2i", 0.2493, 0.6885, 0.3724], ["Se", "2i", 0.413, 0.7976, 0.825], ["O", "2i", 0.0528, 0.8178, 0.3962], ["O", "2i", 0.0951, 0.3, 0.9631], ["O", "2i", 0.2194, 0.915, 0.7725], ["O", "2i", 0.2264, 0.5124, 0.4514], ["O", "2i", 0.2575, 0.6094, 0.2055], ["O", "2i", 0.3074, 0.5585, 0.7242], ["O", "2i", 0.3307, 0.1253, 0.2073], ["O", "2i", 0.4147, 0.7753, 0.9842], ["O", "2i", 0.4842, 0.1616, 0.5552]], "relaxed_in": "r²SCAN", "starting_structure": "a measured one from the Crystallography Open Database"}, "ground_state": {"method": "r²SCAN", "program": "dft", "energy_above_hull_meV_per_atom": 0, "magnetic_order": "none"}, "notes_on_the_results": {"notes": ["The structure's stability wasn't tested in HSE06. In r²SCAN a vibration at Γ is imaginary, at 456i cm⁻¹."]}, "run_times": {"this_property": ["HSE06 single point (34 atoms, 8 k-points): 26 s on 16 vCPUs (Intel Xeon).", "HSE06 DFPT permittivity and Born charges with their ground state (34 atoms, 8 k-points, further k-points of its own for the field's response): 2.6 min on 16 vCPUs (Intel Xeon).", "Together these used 49 vCPU-minutes."]}}